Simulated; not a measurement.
{"property": "core-level binding energies and their shifts (XPS)", "surface": "bare Ru(0001)", "species": "What this step leaves on the surface.", "step": "Dissociative adsorption, on bare Ru(0001): EtSH dissociates at a bond to H", "equation": "EtSH → SEt* + H*", "notation": "A star marks what is bound to the surface.", "molecules": ["EtSH, ethanethiol"], "structure_from": "r²SCAN+rVV10 in our DFT code relaxed it, after a search with a learned potential. In that functional the step's energy is -3.37 eV, where a negative one is downhill. That doesn't show that the step occurs, and the product may have lower forms.", "series": ["Core levels after a step on several surfaces: EtSH dissociates at a bond to H, changing the surface", "Core levels after a step on bare Ru(0001): HY dissociates at a bond to H, changing the molecule HY"], "slab": "The slab was cut from the bulk crystal, with 4 atomic layers. The lowest 2 are held at the bulk's places. Here its cell has 64 Ru, 2 C, S and 6 H in all, on 1.01 nm², which makes 0.99 of the added species per nm².", "definition": "A binding energy is the energy that takes one electron out of that atom's core shell, with the other electrons relaxed and the nuclei held, as in the main line of an X-ray photoelectron spectrum (XPS). It counts from the Fermi level. For a shift from a gas, the clean face's work function is added. A shift is this line less the other, so that a positive one is a higher binding energy. Its initial-state part is the change in the depth of the shell's Kohn–Sham level without a hole, and its final-state part is the rest, which is negative where the hole is better screened. Satellites, multiplets and vibrations are left out.", "method": "Plane-wave PAW DFT in VASP 6.6.1, in r²SCAN, RPBE and PBEsol, all on that one structure, with a cutoff of 450 eV, real-space projectors, Gaussian smearing of 0.15 eV, a shifted 3×3 mesh, and the Coulomb kernel cut off across the vacuum. The PAW files are Ru, C, S_GW and H. Each energy is the difference of two self-consistent total energies, with and without the hole (ΔSCF). The hole is spherical and has no spin, and the rest of the core is frozen. The runs have no spin. The electron goes to the Fermi level. Our own classical correction, for a charge and its mirror image with the calculated dipole, takes out the repulsion of the hole's periodic images. Charges are Bader's, from critic2, and count the hole's own. They're only a rough guide to a shift, since a hole makes its atom's basin swell, and the border between two atoms of one element moves easily. So a species' gain of Bader electrons overstates what the hole draws from the slab, most of all where its atom is bonded to the surface. A bond here is a distance within about 0.4 Å of the sum of two covalent radii.", "scale": "The calculation gives only differences, so each functional is made to match one measured line of each element, which no shift depends on: S 2p3/2 at 170.2 eV in H2S gas (as given by Jolly, 1980); C 1s at 290.84 eV in CH4 gas (as given by Wang and Chong, 2025); Ru 3d5/2 at 280 eV from the Fermi level in ruthenium (as given by the X-Ray Data Booklet).", "known_errors": "Our lab check was on faces of metals, clean and with atoms or small molecules. r²SCAN missed 19 measured shifts of the substrate's own top atoms by 0.07 eV on average, or 20% of their mean size (RPBE by 0.06 eV and PBEsol by 0.06 eV), and by 0.1 at most, and had the right sign in 15 of the 15 of 0.2 eV or more. It missed 34 binding energies by 0.20 eV on average, or 0.05% (RPBE by 0.26 eV and PBEsol by 0.27 eV), and by 0.7 at most. In a change of those from one species or surface to another it missed by 0.29 eV, or 23% of the changes' mean size. That met our own marks. It had no case like this one, with such a species on this sort of substrate, so these values' errors may be larger. On the molecules by which we chose the PAW files, r²SCAN's shifts differed on average from those of all-electron PySCF, whose whole core relaxes, by 0.29 eV for S (6%; 6 molecules; 0.05 eV in the final-state part alone), 0.05 eV for C (1%; 10 molecules; 0.03 eV in the final-state part alone) and 0.34 eV for Ru (5%; 3 molecules; 0.07 eV in the final-state part alone). In tests on Al, Cu or Ru, a line moved by 0.02 eV on average and 0.07 at most with the holes twice as far apart, at the same coverage (6 holes, in PBEsol); by 0.01 eV on average and 0.02 at most with a finer k-mesh (6 holes, in PBEsol); by 0.04 eV on average and 0.14 at most with a cutoff of 600 eV and exact projectors (6 holes, in r²SCAN). At the top of a tall species the holes' distance moved one by 0.11 eV. No thicker slab of a metal was tested. No shift of a surface species from a free molecule was checked against measurements, and such a one also has the error of the face's vacuum level. The lines are for this coverage, and include the field of the species in the other cells. In three PBEsol tests outside metals, a quarter of the coverage moved a line by 0.14 to 0.37 eV, or 14 to 27% of the species' change to the vacuum level. A line also depends on its structure: bonds 0.02 Å shorter moved one molecule's Hf 4f by 0.22 eV.", "substrate": {"about": "Its own lines are of a hole in a supercell of 96 atoms of the bulk crystal, at the slab's calculated lattice. The scales' crystals have lattices of their own, so even a pure metal's line can differ a little from the one that sets its scale.", "binding_energy_eV": {"Ru 3d5/2": {"r²SCAN": 279.99, "RPBE": 280.0, "PBEsol": 279.99}}, "clean_face's_work_function_eV": {"r²SCAN": 5.05, "RPBE": 4.87, "PBEsol": 5.17}, "work_function_with_the_species_in_r²SCAN_eV": 4.12}, "lines": [{"line": "S 2p3/2", "atom": "S1", "which_is": "S in C2H5S, bonded to C, and to 3 Ru of the surface", "atoms_like_it_with_itself": 1, "bond_lengths_ang": {"C": [1.84], "surface Ru": [2.27, 2.28, 2.29]}, "height_over_the_clean_face's_outermost_heavy_atom_ang": 1.7, "binding_energy_eV": {"r²SCAN": 162.79, "RPBE": 162.84, "PBEsol": 162.91}, "shifts": [{"from": "free EtSH's S bonded to H and C", "eV": {"r²SCAN": -1.33, "RPBE": -1.45, "PBEsol": -1.14}, "initial-state_part_in_r²SCAN_eV": 2.48, "final-state_part_in_r²SCAN_eV": -3.81}], "in_r²SCAN": {"bader_charge_without_and_with_the_hole_e": [-0.33, -0.37], "species'_gain_of_bader_electrons_with_the_hole": 0.89, "correction_for_the_hole's_images_already_included_eV": 0.0}}, {"line": "C 1s", "atom": "C2", "which_is": "C in C2H5S, bonded to 2 H, C and S", "atoms_like_it_with_itself": 1, "bond_lengths_ang": {"H": [1.09, 1.09], "C": [1.51], "S": [1.84]}, "height_over_the_clean_face's_outermost_heavy_atom_ang": 3.5, "binding_energy_eV": {"r²SCAN": 284.93, "RPBE": 284.94, "PBEsol": 284.94}, "shifts": [{"from": "free EtSH's C bonded to 2 H, C and S", "eV": {"r²SCAN": -1.56, "RPBE": -1.67, "PBEsol": -1.47}, "initial-state_part_in_r²SCAN_eV": 1.3, "final-state_part_in_r²SCAN_eV": -2.86}], "in_r²SCAN": {"bader_charge_without_and_with_the_hole_e": [-0.09, -1.07], "species'_gain_of_bader_electrons_with_the_hole": 0.7, "correction_for_the_hole's_images_already_included_eV": -0.07}}, {"line": "C 1s", "atom": "C3", "which_is": "C in C2H5S, bonded to 3 H and C", "atoms_like_it_with_itself": 1, "bond_lengths_ang": {"H": [1.09, 1.09, 1.09], "C": [1.51]}, "height_over_the_clean_face's_outermost_heavy_atom_ang": 3.8, "binding_energy_eV": {"r²SCAN": 284.99, "RPBE": 285.02, "PBEsol": 284.9}, "shifts": [{"from": "free EtSH's C bonded to 3 H and C", "eV": {"r²SCAN": -0.86, "RPBE": -0.97, "PBEsol": -0.85}, "initial-state_part_in_r²SCAN_eV": 1.1, "final-state_part_in_r²SCAN_eV": -1.96}], "in_r²SCAN": {"bader_charge_without_and_with_the_hole_e": [-0.03, -1.11], "species'_gain_of_bader_electrons_with_the_hole": 0.49, "correction_for_the_hole's_images_already_included_eV": -0.15}}, {"line": "Ru 3d5/2", "atom": "Ru4", "which_is": "surface Ru bonded to H and 9 Ru, and to S of the species", "atoms_like_it_with_itself": 1, "bond_lengths_ang": {"H": [1.82], "Ru": "2.63 to 2.79", "species S": [2.29]}, "height_over_the_clean_face's_outermost_heavy_atom_ang": 0.1, "binding_energy_eV": {"r²SCAN": 279.78, "RPBE": 279.79, "PBEsol": 279.78}, "shifts": [{"from": "the substrate's own line", "eV": {"r²SCAN": -0.21, "RPBE": -0.2, "PBEsol": -0.21}, "initial-state_part_in_r²SCAN_eV": -0.2, "final-state_part_in_r²SCAN_eV": -0.01}], "in_r²SCAN": {"bader_charge_without_and_with_the_hole_e": [0.12, -0.19], "correction_for_the_hole's_images_already_included_eV": 0.0}}, {"line": "Ru 3d5/2", "atom": "Ru5", "which_is": "surface Ru bonded to H and 9 Ru", "atoms_like_it_with_itself": 2, "bond_lengths_ang": {"H": [1.92], "Ru": "2.57 to 2.74"}, "height_over_the_clean_face's_outermost_heavy_atom_ang": 0.0, "binding_energy_eV": {"r²SCAN": 279.68, "RPBE": 279.69, "PBEsol": 279.69}, "shifts": [{"from": "the substrate's own line", "eV": {"r²SCAN": -0.31, "RPBE": -0.31, "PBEsol": -0.3}, "initial-state_part_in_r²SCAN_eV": -0.24, "final-state_part_in_r²SCAN_eV": -0.07}], "in_r²SCAN": {"bader_charge_without_and_with_the_hole_e": [0.01, -0.27], "correction_for_the_hole's_images_already_included_eV": 0.0}}, {"line": "Ru 3d5/2", "atom": "Ru6", "which_is": "surface Ru bonded to 9 Ru, and to S of the species", "atoms_like_it_with_itself": 2, "bond_lengths_ang": {"Ru": "2.59 to 2.82", "species S": [2.28]}, "height_over_the_clean_face's_outermost_heavy_atom_ang": 0.0, "binding_energy_eV": {"r²SCAN": 279.72, "RPBE": 279.73, "PBEsol": 279.73}, "shifts": [{"from": "the substrate's own line", "eV": {"r²SCAN": -0.28, "RPBE": -0.27, "PBEsol": -0.26}, "initial-state_part_in_r²SCAN_eV": -0.25, "final-state_part_in_r²SCAN_eV": -0.03}], "in_r²SCAN": {"bader_charge_without_and_with_the_hole_e": [0.04, -0.25], "correction_for_the_hole's_images_already_included_eV": 0.0}}], "agreement_of_the_functionals": {"shifts_whose_sign_they_agree_on": 6, "shifts_whose_sign_they_disagree_on": 0, "their_mean_span": "0.11 eV, or 15% of the shifts' mean size"}, "clean_face's_top_atoms'_binding_energies_in_r²SCAN_eV": ["Ru bonded to 9 Ru, 0.0 Å deep: 279.65", "Ru bonded to 12 Ru, 2.0 Å deep: 280.16"], "structure": {"about": "In Å, with z along the outward normal. The atoms with lines are numbered, and the rest of the species and the slab's nearest atoms follow.", "cell_ang": [[10.788, 0.0, 0.0], [-5.394, 9.343, 0.0], [0.0, 0.0, 22.0]], "atoms": ["S1 0.00 0.00 0.00", "C2 -0.08 -0.28 1.82", "C3 -0.01 -1.76 2.12", "Ru4 -1.44 -0.82 -1.58", "Ru5 -2.76 -3.16 -1.65", "Ru6 -0.05 1.61 -1.62", "H -0.06 -1.91 3.20", "H -0.85 -2.29 1.66", "H 0.91 -2.19 1.74", "H -1.01 0.19 2.13", "H 0.76 0.28 2.22", "H -2.74 -1.58 -0.56", "Ru 1.35 -0.83 -1.63", "Ru -2.75 -4.69 -3.72", "Ru -1.41 -2.35 -3.71", "Ru -1.40 2.32 -3.72", "Ru 1.29 2.32 -3.72", "Ru -4.10 -2.36 -3.72", "Ru -2.75 -0.03 -3.71", "Ru -1.41 3.88 -1.67", "Ru 1.29 3.88 -1.67", "Ru -1.41 -5.46 -1.67", "Ru -0.05 -0.02 -3.75", "Ru -4.13 -0.79 -1.65", "Ru -5.46 -3.14 -1.67", "Ru -0.04 -3.19 -1.68", "Ru -2.79 1.57 -1.68", "Ru 2.68 1.56 -1.68"]}, "run_times": ["the ground state of a slab in VASP, in PBEsol and then RPBE and then r²SCAN (73 atoms): 1,144 s on 16 vCPUs (AMD EPYC).", "a core hole of a slab in VASP, in PBEsol and then RPBE and then r²SCAN, 6 runs (73 atoms): 1,024 to 2,300 s each on 16 vCPUs (AMD EPYC, Intel Xeon)."]}